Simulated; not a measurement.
{"formula": "FeZr6Cl14", "space_group": "Cmce", "property": "effective masses", "method": {"name": "r²SCAN+rVV10 without spin–orbit coupling or phonons, as the bare bands' conductivity masses, averaged over each edge's carriers at 300 K", "program": "The DFT code and BoltzTraP2 26.3.1"}, "notes": ["A carrier's mass is the harmonic mean over directions.", "The distance to the next band is the least at one k-point, among the states within 0.1 eV of the edge.", "A density-of-states mass gives the effective density of states at 300 K, and can lie under the conductivity mass where a band isn't parabolic.", "Coordinates of k are in the reciprocal axes of the conventional cell.", "The remaining notes are on the crystal's structure and ground state.", "The gap of a halide in r²SCAN+rVV10 is typically 25 to 35% too narrow, by our tests."], "caution": "Some of these results are doubtful; see the notes after them.", "values": {"electron_mass_mₑ": 24, "electron_masses_by_direction_mₑ": {"along b": 16, "along a": 30, "along c": 32}, "electron_density_of_states_mass_mₑ": 13, "effective_density_of_conduction_states_at_300_K_per_cm3": 1.2e+21, "conduction_bottom_at": "zone-boundary point k = (1, 0, 0)", "distance_to_the_next_conduction_band_eV": 0.0, "hole_mass_mₑ": 2.7, "hole_masses_by_direction_mₑ": {"along c": 2.1, "along a": 2.9, "along b": 3.4}, "hole_density_of_states_mass_mₑ": 3.1, "effective_density_of_valence_states_at_300_K_per_cm3": 1.3e+20, "valence_top_at": "Γ", "distance_to_the_next_valence_band_eV": 0.0}, "structure": {"cell": {"a": 14.314, "b": 12.76, "c": 11.774}, "sites": [["Fe", "4a", 0, 0, 0], ["Zr", "8f", 0, 0.155, 0.1131], ["Zr", "16g", 0.1219, 0.0739, 0.8809], ["Cl", "8d", 0.2536, 0, 0], ["Cl", "8e", 0.25, 0.3401, 0.25], ["Cl", "8f", 0, 0.1571, 0.7398], ["Cl", "16g", 0.1245, 0.0868, 0.2487], ["Cl", "16g", 0.1241, 0.2455, 0.9927]], "relaxed_in": "r²SCAN+rVV10", "starting_structure": "a calculated one from the Materials Project"}, "ground_state": {"method": "r²SCAN+rVV10", "program": "dft", "energy_above_hull_meV_per_atom": 0, "magnetic_order": "none"}, "notes_on_the_results": {"on_the_method": {"known_error": "We have no test on bands as narrow as its electrons', whose masses depend strongly on the functional, and whose real carriers often hop as small polarons."}}, "run_times": {"this_property": ["r²SCAN+rVV10 single point with band energies, 6 runs (42 atoms, 8 k-points): from 8 s (bands at 1 k-point) to 2.7 min (bands at 320 k-points) on 16 vCPUs (AMD EPYC), summing to 8.6 min.", "BoltzTraP2, band interpolation and Boltzmann transport (42 atoms, 18 bands, 352 irreducible k-points): 3 s on 4 vCPUs (Intel Xeon).", "Together these used 2.3 vCPU-hours."]}}